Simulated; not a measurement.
{"formula": "K2Ce2InS6", "space_group": "C2/m", "property": "Bader charges", "method": {"name": "r²SCAN+rVV10, with Bader's analysis of the density", "program": "our DFT code", "known_error": "In our tests on over 100 crystals, our DFT code's and VASP's mean charges of an element differed by 0.01 e in the median, and by about 0.3 e at most, in perchlorates, where our DFT code's match a calculation with all the electrons."}, "notes": ["A Bader charge is not an oxidation state: in a salt it's usually smaller, and in an alloy it also counts how the atoms share the space.", "Our own script averages the atoms' charges, and gives any maximum of the density on a bond between two like atoms of a non-metal or metalloid to those atoms.", "Electrons between the atoms, as in an electride, count as an atom's unless the density has a maximum there.", "The remaining notes are on the crystal's structure and ground state.", "r²SCAN leaves the 4f electron of trivalent Ce at the Fermi level, which can make an insulator a metal. A partly filled 4f shell has several states in r²SCAN, and a calculation can end in one that is up to 0.1 eV per atom above the lowest.", "r²SCAN+rVV10 can give a metal moments that are too large, or that the real one lacks, and can choose the wrong order."], "caution": "The crystal's structure or ground state is in some doubt; see the notes after the results.", "values": {"mean_charges_e": {"K": 0.82, "Ce": 1.96, "In": 1.45, "S": -1.17}, "mean_basin_volumes_Å3": {"K": 22.0, "Ce": 19.2, "In": 15.8, "S": 33.8}}, "structure": {"cell": {"a": 6.96, "b": 12.03, "c": 7.768, "beta": 107.14}, "sites": [["K", "4g", 0, 0.1671, 0], ["Ce", "4h", 0, 0.3334, 0.5], ["In", "2c", 0, 0, 0.5], ["S", "4i", 0.248, 0, 0.3027], ["S", "8j", 0.2287, 0.1635, 0.701]], "relaxed_in": "r²SCAN+rVV10", "starting_structure": "a calculated one from the Alexandria database"}, "ground_state": {"method": "r²SCAN+rVV10", "program": "our DFT code", "energy_above_hull_meV_per_atom": 72, "magnetic_order": "ferromagnetic", "kind_of_order_is_decided_in_this_method": false}, "notes_on_the_results": {"notes": ["The basins leave out 3% of the cell, where the density is under 0.001 electrons per bohr³.", "The remaining notes are on the crystal's structure and ground state.", "The magnetic order is undecided, since the lowest states are too close to rank with confidence.", "The ground state's Fermi level lies less than 0.1 eV above a gap of about 1.3 eV, with 1 electron between them for every 11 atoms, and less than 0.1 eV below a gap of about 0.6 eV, with 1 hole between them for every 11 atoms."]}, "run_times": {"this_property": ["Our DFT code, r²SCAN+rVV10 single point with Bader charges (11 atoms, 336 k-points, spin-polarised): 3.1 min on 16 vCPUs (Intel Xeon)."]}}